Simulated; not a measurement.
{"formula": "C25H28O4", "space_group": "P1", "property": "orbital make-up of the electronic states", "method": {"name": "r²SCAN+rVV10, with Löwdin's projections of the states", "program": "our DFT code", "known_error": "In our tests on 61 crystals, our DFT code and VASP agreed within 0.05 eV on a centre and 1 point on a share nine times in ten, but another choice of orbitals often changes a share by 10 to 60% of itself, and typically moves a centre by 0.1 eV, or by 0.3 for an early metal's d and 0.7 for a metal's p."}, "notes": ["Our DFT code projects the states on free atoms' orbitals, made orthogonal by Löwdin's method, and our own script averages over energy, so counts and shares are approximate.", "A shell's centre is the mean energy of the middle 80% of its filled states, over all its element's atoms, and its marks are the means around their 10% and 90% points. Its count includes its share of the bonds, so a formally empty shell has one too.", "What a shell has below the lowest energy that is counted, as in the 2s bands of N, O and F, is left out, so its count can be short.", "Energies are from the valence-band top, and states are counted down to −12 eV. A shell may have gaps between its marks, so its centre is a mean and needn't be a level. Weight in a distant band can pull a mark far out, and the centre too.", "The shares of the highest filled and the lowest empty state are means over any states that are degenerate with them. Those within 0.3 eV can differ, since a flatter band nearby can outweigh that state.", "The rest of the states lies in shells that aren't named, such as most elements' outer s, or in no orbital, as between the atoms.", "The remaining notes are on the crystal's structure and ground state.", "In a crystal of molecules, the gap in r²SCAN+rVV10 was typically 35 to 45% narrower than by G₀W₀ in our tests."], "structure": {"cell": {"a": 5.554, "b": 10.006, "c": 10.077, "alpha": 61.82, "beta": 81.55, "gamma": 77.89}, "sites": [["C", "1a", 0, 0, 0], ["C", "1a", -0.0038, 0.6138, 0.6686], ["C", "1a", 0.0425, 0.8669, 0.1347], ["C", "1a", 0.0798, 0.5807, 0.8213], ["C", "1a", 0.1938, 0.0501, 0.8939], ["C", "1a", 0.1996, 0.5775, 0.5711], ["C", "1a", 0.2211, 0.7056, 0.801], ["C", "1a", 0.2428, 0.4223, 0.8868], ["C", "1a", 0.2792, 0.7826, 0.1657], ["C", "1a", 0.2514, 0.2644, 0.3369], ["C", "1a", 0.3237, 0.6372, 0.3114], ["C", "1a", 0.2904, -0.0028, 0.3698], ["C", "1a", 0.3503, 0.3696, 0.3733], ["C", "1a", 0.4077, 0.4743, 0.6216], ["C", "1a", 0.4302, 0.967, 0.9241], ["C", "1a", 0.4509, 0.399, 0.7813], ["C", "1a", 0.4723, 0.8339, 0.0593], ["C", "1a", 0.4272, 0.1126, 0.3729], ["C", "1a", 0.5184, 0.3241, 0.4775], ["C", "1a", 0.5148, 0.0513, 0.5319], ["C", "1a", 0.5846, 0.5901, 0.3629], ["C", "1a", 0.5917, 0.4423, 0.5099], ["C", "1a", 0.6336, 0.1639, 0.5495], ["C", "1a", 0.6471, 0.1382, 0.2576], ["C", "1a", 0.8545, 0.5791, 0.9286], ["H", "1a", 0.0777, 0.2401, 0.4049], ["H", "1a", 0.1286, 0.3333, 0.918], ["H", "1a", 0.1026, 0.8179, 0.7561], ["H", "1a", 0.157, 0.1534, 0.7883], ["H", "1a", 0.1306, -0.0225, 0.4503], ["H", "1a", 0.206, 0.3237, 0.2185], ["H", "1a", 0.2816, 0.6825, 0.9093], ["H", "1a", 0.324, 0.4001, 0.9891], ["H", "1a", 0.2276, 0.037, 0.2574], ["H", "1a", 0.3842, 0.7125, 0.724], ["H", "1a", 0.3551, 0.0261, 0.6131], ["H", "1a", 0.4124, 0.8872, 0.3998], ["H", "1a", 0.5842, 0.0049, 0.8438], ["H", "1a", 0.6581, 0.7715, 0.0798], ["H", "1a", 0.6329, 0.6823, 0.3778], ["H", "1a", 0.5881, 0.1763, 0.1447], ["H", "1a", 0.6459, 0.9445, 0.5632], ["H", "1a", 0.7122, 0.5727, 0.2772], ["H", "1a", 0.7744, 0.3996, 0.5555], ["H", "1a", 0.7472, 0.224, 0.2521], ["H", "1a", 0.75, 0.4897, 0.948], ["H", "1a", 0.7329, 0.6899, 0.8829], ["H", "1a", 0.7771, 0.0313, 0.2876], ["H", "1a", 0.8172, 0.0668, 0.9772], ["H", "1a", 0.8552, 0.5435, 0.6873], ["H", "1a", 0.9128, 0.5576, 0.0371], ["H", "1a", 0.8918, 0.8299, 0.2177], ["H", "1a", 0.912, 0.7343, 0.6071], ["O", "1a", 0.1499, 0.6582, 0.4238], ["O", "1a", 0.2494, 0.5179, 0.2907], ["O", "1a", 0.649, 0.3183, 0.8298], ["O", "1a", 0.8192, 0.1217, 0.6217]], "relaxed_in": "r²SCAN+rVV10", "starting_structure": "a measured one from the Crystallography Open Database"}, "values": {"filled_shells": {"C 2p": {"electrons_per_atom": 2.8, "centre_eV": -4.66, "lower_mark_eV": -8.7, "upper_mark_eV": -1.4}, "H 1s": {"electrons_per_atom": 0.7, "centre_eV": -4.75, "lower_mark_eV": -8.7, "upper_mark_eV": -2.5}, "O 2p": {"electrons_per_atom": 4.5, "centre_eV": -3.89, "lower_mark_eV": -8.4, "upper_mark_eV": -0.2}}, "shares_within_0.3_eV_of_the_valence_band_top_percent": {"O 2p": 56, "C 2p": 39, "H 1s": 2, "the rest": 3}, "shares_within_0.3_eV_of_the_conduction_band_bottom_percent": {"C 2p": 66, "O 2p": 24, "H 1s": 5, "the rest": 4}, "shares_of_the_highest_filled_state_percent": {"O 2p": 49, "C 2p": 47, "H 1s": 2, "the rest": 2}, "shares_of_the_lowest_empty_state_percent": {"C 2p": 65, "O 2p": 25, "H 1s": 6, "the rest": 4}}, "ground_state": {"method": "r²SCAN+rVV10", "program": "our DFT code", "energy_above_hull_meV_per_atom": 150, "magnetic_order": "none"}, "notes_on_the_results": {"notes": ["The remaining notes are on the crystal's structure and ground state.", "Its volume ends 6% smaller than in the measured structure from which it began. The calculation leaves out thermal and zero-point expansion."]}, "run_times": {"this_property": ["Our DFT code, r²SCAN+rVV10 single point with density of states (57 atoms, 45 k-points, 490-point k-mesh for the density of states): 5.9 min on 16 vCPUs (Intel Xeon)."]}}